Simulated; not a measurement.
{"formula": "ScAm3O6", "space_group": "R-3", "property": "effective masses", "method": {"name": "r²SCAN without spin–orbit coupling or phonons, as the bare bands' conductivity masses, averaged over each edge's carriers at 300 K", "program": "The DFT code and BoltzTraP2 26.3.1"}, "notes": ["A carrier's mass is the harmonic mean over directions.", "The distance to the next band is the least at one k-point, among the states within 0.1 eV of the edge.", "A density-of-states mass is that of one band with both spins which would hold as many carriers.", "The moments are held in their order, which a real crystal may have lost at 300 K. Another order, even of nearly the same energy, can halve or double a heavy mass.", "In reality an actinide's 5f bands are much changed by spin–orbit coupling and by correlation, which are left out, so the figures for any edge that is made of them are only a rough guide.", "Coordinates of k are in the reciprocal axes of the conventional cell.", "The remaining notes are on the crystal's structure and ground state.", "Nearly all the compounds of Am from which the hull is built are copies of like elements' compounds, so a missing competing phase is likelier than usual.", "A partly filled 5f shell has several states in r²SCAN, and a calculation can end in one that is up to 0.1 eV per atom above the lowest, with another gap and another ranking of the magnetic orders. In our tests against measurement, r²SCAN bound trivalent americium too weakly, by about 0.8 eV for each Am atom, and tetravalent by 0.4. So it can make americium divalent where it really isn't.", "The ground state's moments on americium are the spins alone, without the orbital moments that spin–orbit coupling brings. In trivalent americium, the usual kind, the orbital moment cancels the spin, so americium may really have no moment.", "r²SCAN puts the filled 5f levels of americium too high and the empty ones too low, so the real gap may be much wider than r²SCAN's, as it was by 1.5 to 2 eV in our tests of three dioxides.", "With spin–orbit coupling a gap in r²SCAN is usually too narrow, so it needn't be nearer the real one than the gap without.", "r²SCAN can choose the wrong magnetic order, or give one to a crystal that really has none."], "caution": "Some of these results are doubtful; see the notes after them.", "values": {"electron_mass_mₑ": 8.5, "electron_masses_by_direction_mₑ": {"in the ab plane": 9.9, "along c": 6.6}, "electron_density_of_states_mass_mₑ": 10, "effective_density_of_conduction_states_at_300_K_per_cm3": 8.4e+20, "conduction_bottom_at": "near k = (0.33, 0.22, 0.33)", "distance_to_the_next_conduction_band_of_its_spin_eV": 0.0, "distance_to_the_conduction_bottom_of_the_other_spin_eV": 1.54, "hole_mass_mₑ": 9.9, "hole_masses_by_direction_mₑ": {"in the ab plane": 7.5, "along c": 26}, "hole_density_of_states_mass_mₑ": 12, "effective_density_of_valence_states_at_300_K_per_cm3": 1e+21, "valence_top_at": "Γ", "distance_to_the_next_valence_band_of_its_spin_eV": 0.0, "distance_to_the_valence_top_of_the_other_spin_eV": 2.7}, "structure": {"cell": {"a": 9.789, "c": 11.099}, "sites": [["Sc", "3a", 0, 0, 0], ["Sc", "3b", 0, 0, 0.5], ["Am", "18f", 0.0437, 0.2663, 0.2021], ["O", "18f", 0.0315, 0.1856, 0.8841], ["O", "18f", 0.0364, 0.2073, 0.4054]], "relaxed_in": "r²SCAN", "starting_structure": "a guess, made by putting other elements into another crystal's structure, with its cell estimated from like compounds, by learned potentials and a fit to DFT's volumes"}, "ground_state": {"method": "r²SCAN", "program": "dft", "energy_above_hull_meV_per_atom": 36, "magnetic_order": "ferromagnetic"}, "notes_on_the_results": {"notes": ["Spin–orbit coupling, which is left out, takes much of r²SCAN's gap, so the real masses may be far from these, and even several times lighter.", "The conduction band comes within 0.02 eV of its bottom at Γ too.", "Two bands of one spin meet at the valence top, to within 5 meV.", "HSE06 puts the conduction bottom at zone-boundary point k = (0.5, 0, 0.5), so the electrons' masses may differ from these.", "HSE06 puts the valence top at zone-boundary point k = (0.5, 0.5, 0), so the holes' masses may differ from these.", "The gap of these bands, 0.23 eV, is well under HSE06's, 2.60, so their edges may be other states than the real ones, or have other shapes."], "on_the_method": {"known_error": "We have no test on magnets or on bands as narrow as its electrons' and holes', whose masses depend strongly on the functional, and whose real carriers often hop as small polarons."}}, "run_times": {"this_property": ["r²SCAN single point with band energies, 6 runs (20 atoms, 128 k-points, spin-polarised): from 42 s (bands at 35 k-points) to 3.4 min (bands at 320 k-points) on 16 vCPUs, summing to 13 min.", "BoltzTraP2, band interpolation and Boltzmann transport (20 atoms, 16 bands, 533 irreducible k-points): 6 s on 4 vCPUs (AMD EPYC).", "Together these used 3.5 vCPU-hours."]}}